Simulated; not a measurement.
{"formula": "PdS", "space_group": "P4_2/m", "property": "point defect", "of": {"defect": "Br on S's site"}, "method": {"name": "HSE06 supercell at one k-point, with the atoms held where r²SCAN left them after a search in PBEsol, and corrected for its size", "program": "VASP 6.6.1, with our DFT code for the band gap and the permittivities, and pydefect 0.10.1 for the correction", "known_error": "Twenty donors' levels were 0.13 eV from measured ones on average, but the eight deeper than 0.1 eV were 0.3 off and the worst 1.2."}, "notes": ["Charges from +1 to −1 were calculated, in a supercell of 64 atoms whose images lie 11.3 Å apart. There, at one mean-value k-point, away from Γ, VASP relaxed eight defect structures with PBEsol, and then, with r²SCAN, the best at each charge that the defect held. A relaxation stops, often at its first step in the second functional, once it is predicted to gain under 4 meV more in the first or 8 meV in the second, and that gain is counted. One that runs out of steps may have up to 50 meV left. The size correction (after Kumagai and Oba) uses a static permittivity of 18 to 20 by axis, from our DFT code's perturbation theory with r²SCAN. That functional gives this crystal a direct gap of only 0.29 eV, so the permittivity is a rough one, from a coarse k-mesh that avoids the points of high symmetry.", "This method can miss carriers that trap themselves on low-spin Co in its oxides, so it may miss one on Pd here, and a shallow level may in truth be deep.", "A DX centre isn't ruled out, since the search has missed that deep state of charge −1 in other such donors. Only the nearest neighbours are listed, so longer bonds may be left out.", "A shallow level's depth isn't the hybrid's own, since the model takes its mass and permittivity from the study in r²SCAN."], "caution": "Some of these results are doubtful; see the notes after them.", "values": {"host_band_gap_eV": 0.85, "stable_charges": [1, 0], "transition_levels": [{"charges": "+1/0", "above_valence_band_eV": 0.83, "below_conduction_band_eV": 0.02, "kind": "shallow donor"}]}, "structure": {"cell": {"a": 6.474, "c": 6.636}, "sites": [["Pd", "2c", 0, 0.5, 0], ["Pd", "2e", 0, 0, 0.25], ["Pd", "4j", 0.4681, 0.2573, 0], ["S", "8k", 0.193, 0.3079, 0.2287]], "relaxed_in": "r²SCAN", "starting_structure": "a measured one from the Crystallography Open Database"}, "ground_state": {"method": "r²SCAN", "program": "our DFT code", "energy_above_hull_meV_per_atom": 0, "magnetic_order": "none"}, "notes_on_the_results": {"notes": ["VASP then ran HSE06 on two of the defect's structures and on the perfect cell, with the atoms held. Those are the states that were stable in r²SCAN or might become so, and the hybrid hasn't tested any other charge. The valence-band top is the perfect cell's highest level, moved by r²SCAN's step from its k-point to the true top, and the gap of 0.9 eV is HSE06's by our DFT code.", "As the Fermi level rises through the gap, the defect's charge goes from +1 to 0. (+1/0) is shallow: no deeper state of its electron was found, and a hydrogen-like model with a calculated band mass of 0.41 free-electron masses binds it by roughly 0.016 eV. No negative state was found to be stable in the gap.", "Counting from the valence-band top, the study from r²SCAN's energies, in the same gap, has (+1/0) shallow, about 0.016 eV from the conduction-band bottom by a hydrogen-like model.", "At a charge of +1, it has 4 Pd at 2.47 to 2.51 Å, where S had 4 Pd at 2.33 to 2.36 Å.", "In HSE06 some of the charge is in a band at a charge of 0, so that state is left out.", "These further numbers aren't settled. A state at a charge of 0 isn't counted, since some of the charge is in a band. If it is counted, then by HSE06's own states, at +1 and 0, (+1/0) lies 0.21 eV inside the conduction band. The energy of so spread an electron depends on the cell. At its one k-point, the perfect crystal's lowest empty level lies 0.49 eV above the conduction-band bottom, and the electron gains up to 0.12 eV by exchange with itself.", "The remaining notes are on the crystal's structure and ground state.", "In r²SCAN, a gap as narrow as this crystal's is often half the real one, or less."]}, "run_times": {"this_property": ["Our DFT code, r²SCAN single point (16 atoms, 36 k-points): 7 s on 4 vCPUs (Intel Xeon 6975P-C).", "Our DFT code, HSE06 single point with band energies (16 atoms, 54 k-points, bands at 4 k-points): 82 s on 16 vCPUs (AMD EPYC).", "Our DFT code, HSE06 single point (16 atoms, 54 k-points): 77 s on 16 vCPUs (Intel Xeon).", "Our DFT code, r²SCAN single point with band energies (16 atoms, 5×5×5 k-mesh, bands at 4 k-points): 16 s on 4 vCPUs (Intel Xeon Platinum 8488C).", "Our DFT code, r²SCAN DFPT permittivity and Born charges with their ground state (16 atoms, 32 k-points): 11 min on 4 vCPUs (Intel Xeon Platinum 8488C).", "Our DFT code, r²SCAN DFPT Γ-point phonons with their ground state (16 atoms, 32 k-points): 68 min on 4 vCPUs (Intel Xeon Platinum 8259CL).", "pydefect, finite-size charge corrections, 8 runs: 2 to 4 s each on 4 vCPUs, summing to 24 s.", "Its runs, timed or not, include those on the perfect crystal, and the semilocal search for the defect's structures."]}}